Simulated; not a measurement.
{"material": "P6₃/mmc Ta₄AlC₃(0001) on P6/mmm ThNi₂(10-11)", "family": "joints between two conductors", "design": {"substrate": "ThNi2", "film": "Ta4AlC3", "fit": 1}, "method": "One abrupt interface between two stoichiometric slabs in vacuum, at 0 K, with the film strained to the substrate. Indices are on the axes of each space group's standard setting. Each crystal was relaxed beforehand in r²SCAN+rVV10 in VASP. The learned potential PET-MAD ranked its faces and endings, and with D3 chose the arrangement, and but for magnetic metals and some other magnets set the film's thinning and inner displacements and each slab's far face, which DFT holds as they are. r²SCAN+rVV10 in our DFT code (PAW, 480 eV, dipole correction) relaxed up to 6 Å on each side of the interface, and the same atoms of each slab alone, for up to three pairs of endings. The values are those of the pair with the highest work of separation less the cost of its two cuts, which is the potential's less what the bare slabs gain in DFT.", "check_against_measurements": {"summary": "The works were compared with published values for 30 pairs. The 6 pairs of solid elements, whose values rest on estimated surface energies, were 0.27 J/m² off (root mean square), but the 24 of a metal on a carbide, nitride or boride, mostly measured as liquid drops and then raised by 28% (the median by which the solid metals' calculated surface energies exceed their liquids' measured surface tensions), were 1.3 J/m² too high on average, and their differences hardly beat predicting none (1.15 against 1.26 J/m²). The work functions of 41 faces, nearly all of elements, were 0.31 eV off, and 0.11 eV too low on average. Works between other compounds, and the distance, are unchecked. About a fifth of the library was added after this comparison: most of its magnets, ordered alloys and semimetals, every crystal of over 24 atoms, and those with Pr, Nd or a noble gas.", "properties": {"work of separation": {"bar": "missed, with an error in a change of 1.18 J/m², against a bar of 0.45 and 1.44 for predicting no change", "least_change_taken_as_resolved": "1.45 J/m²"}, "contact potential": {"bar": "missed, with an error in a change of 0.41 eV, against a bar of 0.30 and 0.82 for predicting no change", "least_change_taken_as_resolved": "0.45 eV"}}}, "warnings": ["Nothing tests how far the two crystals would react in time, or whether this interface could be grown. Other faces, endings or oxygen contents can give very different values."], "substrate": {"formula": "ThNi2", "space_group": "P6/mmm", "lattice_lengths_A": [4.066, 4.066, 3.759], "face": "(10-11)", "cells_in_the_ending": 1, "outer_planes_before_relaxing": "Ni, Th at 0.4 Å, Ni at 0.9 Å, Ni at 2.6 Å", "on_the_relaxed_bare_face": "each element's outermost atom lies at a depth of 0.0 Å for Ni and 0.0 Å for Th", "bare_work_function_eV": 3.36}, "film": {"formula": "Ta4AlC3", "space_group": "P6_3/mmc", "lattice_lengths_A": [3.118, 3.118, 24.13], "face": "(0001)", "cells_in_the_ending": 1, "outer_planes_before_relaxing": "Ta, C at 1.2 Å, Ta at 2.5 Å", "on_the_relaxed_bare_face": "each element's outermost atom lies at a depth of 0.0 Å for Ta, 1.2 Å for C and 9.8 Å for Al", "note": "The lattice lengths are the unstrained crystal's, and the bare levels the strained film's.", "bare_work_function_eV": 4.9}, "fit": "5 cells of Ta₄AlC₃(0001) on 2 of ThNi₂(10-11), with [1-100] along [11-2-3], in 41.9 Å² and 70 atoms; the film is strained by +2.9% and −3.3% in the plane and +0.4% along its normal", "values": {"work_of_separation_J_per_m2": 3.9, "shortest_distance_across_A": 2.53, "contact_potential_eV": 1.55}, "standard_errors": {}, "definitions": {"work_of_separation_J_per_m2": "The energy to part the interface into two relaxed slabs, with the film still strained.", "shortest_distance_across_A": "The shortest distance between an atom of the substrate and one of the film.", "contact_potential_eV": "The film's work function less the substrate's, on the bare faces that join."}, "search": ["the learned potential PET-MAD, with D3's dispersion, relaxed 32 placings of 2 pairs of endings, and has a work of separation of 4.24 J/m² for this one", "ThNi₂ ends, before relaxing and in one cell of its face, in Ni, Th at 0.4 Å, Ni at 0.9 Å, Ni at 2.6 Å", "Ta₄AlC₃ ends, before relaxing and in one cell of its face, in Ta, C at 1.2 Å, Ta at 2.5 Å"], "other_endings": ["in the same DFT with Ta₄AlC₃ ending in Al, Ta at 2.2 Å, which ranks 0.44 J/m² behind: contact potential +1.11 eV and work of separation 3.48 J/m², with a bare work function of 4.46 eV for Ta₄AlC₃ and Al–Ni nearest across (its joined cell's furthest atom, of Ni, moved 0.86 Å)"], "bonding": "shortest distance across 2.53 Å (Ta–Ni, the film's atom first); contacts within 1.17 times their covalent radii and 0.7 Å of both atoms' shortest: Ta–Ni 26.3 per nm² at 2.53–3.22 Å, Ta–Th 4.8 per nm² at 3.11–3.14 Å", "structure": {"cell_A": [[-2.033, 5.15, 0.0], [-6.099, -5.15, 0.0], [0.0, 0.0, 35.84]], "symbols": "Ni Th Ni Ni Th Ni Ni Th Ni Ni Th Ni Ni Th Ni Ni Th Ni Ni Th Ni Ni Th Ni Ni Th Ni Ni Th Ni Al Ta C Ta C Ta C Ta Al Ta C Ta C Ta C Ta Al Ta C Ta C Ta C Ta Al Ta C Ta C Ta C Ta Al Ta C Ta C Ta C Ta", "substrate_atoms": 30, "positions_from_the_learned_potential_A": [[-2.02, 2.45, 6.72], [-6.07, -4.65, 6.75], [-6.08, -1.6, 7.13], [-2.0, 0.19, 8.69], [-2.02, 3.13, 9.35], [-6.07, -4.25, 9.69], [-6.1, -2.64, 11.39], [-2.03, 0.34, 11.81], [-2.03, 3.31, 12.24], [-2.04, 5.07, 13.84], [-6.1, -2.28, 14.39], [-2.05, 0.97, 14.71], [-2.13, 2.08, 17.03], [-4.01, -0.03, 16.54], [-6.03, -1.74, 17.29], [-4.05, -2.7, 6.72], [-4.04, 0.5, 6.75], [-2.02, -1.6, 7.13], [-6.07, 0.19, 8.69], [-4.05, -2.02, 9.35], [-4.04, 0.9, 9.69], [-4.07, 2.51, 11.39], [-6.1, 0.34, 11.81], [-4.07, -1.84, 12.24], [-4.1, -0.08, 13.83], [-4.1, 2.86, 14.35], [-6.12, 0.91, 14.83], [-4.12, -3.28, 17.19], [-0.08, -0.02, 16.53], [-4.19, 3.2, 17.34], [-5.37, -3.21, 29.12], [-1.02, 2.3, 26.93], [-0.34, 0.61, 25.73], [-5.35, -3.15, 24.44], [-1.01, 2.37, 23.13], [-0.32, 0.68, 21.8], [-5.34, -3.08, 20.5], [-1.01, 2.45, 19.3], [-4.55, 2.97, 29.12], [-4.27, -1.82, 26.93], [-5.63, 1.64, 25.73], [-4.54, 3.03, 24.44], [-4.27, -1.75, 23.13], [-5.62, 1.72, 21.81], [-2.49, -2.03, 20.53], [-4.25, -1.69, 19.33], [-4.96, -0.12, 29.12], [-6.71, 0.24, 26.93], [-6.03, -1.45, 25.73], [-4.95, -0.06, 24.44], [-6.7, 0.31, 23.13], [-6.03, -1.37, 21.79], [-4.93, 0.03, 20.51], [-6.64, 0.37, 19.28], [-1.71, 4.0, 29.12], [-1.42, -0.79, 26.93], [-2.78, 2.67, 25.73], [-1.7, 4.06, 24.44], [-1.42, -0.71, 23.13], [-2.76, 2.75, 21.8], [-1.69, 4.14, 20.49], [-1.45, -0.6, 19.34], [-2.11, 0.91, 29.12], [-3.86, 1.27, 26.93], [-3.19, -0.42, 25.73], [-2.1, 0.97, 24.44], [-3.86, 1.35, 23.13], [-3.19, -0.33, 21.8], [-2.1, 1.07, 20.53], [-3.85, 1.48, 19.32]], "relaxed_positions_A": [[-2.02, 2.45, 6.72], [-6.07, -4.65, 6.75], [-6.08, -1.6, 7.13], [-2.0, 0.19, 8.69], [-2.02, 3.13, 9.35], [-6.07, -4.25, 9.69], [-6.1, -2.64, 11.39], [-2.03, 0.34, 11.81], [-2.03, 3.31, 12.24], [-2.13, 5.04, 13.84], [-6.13, -2.29, 14.44], [-2.1, 1.02, 14.85], [-2.12, 2.18, 17.17], [-4.07, -0.03, 16.58], [-6.1, -1.62, 17.37], [-4.05, -2.7, 6.72], [-4.04, 0.5, 6.75], [-2.02, -1.6, 7.13], [-6.07, 0.19, 8.69], [-4.05, -2.02, 9.35], [-4.04, 0.9, 9.69], [-4.07, 2.51, 11.39], [-6.1, 0.34, 11.81], [-4.07, -1.84, 12.24], [-4.14, -0.12, 13.88], [-4.14, 2.82, 14.33], [-6.19, 0.89, 14.92], [-4.39, -3.39, 17.25], [-0.22, -0.07, 16.59], [-4.37, 2.95, 17.33], [-5.13, -3.45, 29.23], [-0.78, 2.06, 27.04], [-0.1, 0.37, 25.84], [-5.11, -3.39, 24.55], [-0.77, 2.12, 23.22], [-0.09, 0.42, 21.87], [-5.1, -3.33, 20.61], [-0.74, 2.15, 19.36], [-4.31, 2.73, 29.23], [-4.03, -2.06, 27.04], [-5.39, 1.4, 25.84], [-4.3, 2.79, 24.55], [-4.03, -2.0, 23.22], [-5.37, 1.46, 21.88], [-2.27, -2.29, 20.61], [-4.03, -1.94, 19.39], [-4.72, -0.36, 29.23], [-6.47, -0.0, 27.04], [-5.79, -1.69, 25.84], [-4.71, -0.3, 24.55], [-6.46, 0.06, 23.22], [-5.79, -1.63, 21.87], [-4.7, -0.23, 20.6], [-6.43, 0.11, 19.38], [-1.47, 3.76, 29.23], [-1.18, -1.03, 27.04], [-2.54, 2.43, 25.84], [-1.45, 3.82, 24.55], [-1.18, -0.97, 23.22], [-2.53, 2.48, 21.88], [-1.44, 3.86, 20.57], [-1.2, -0.94, 19.41], [-1.87, 0.67, 29.23], [-3.62, 1.03, 27.04], [-2.95, -0.66, 25.84], [-1.86, 0.73, 24.55], [-3.62, 1.09, 23.23], [-2.94, -0.6, 21.88], [-1.84, 0.78, 20.6], [-3.58, 1.2, 19.43]], "largest_force_eV_per_A": 0.055}, "run_times": ["structure search with the learned potential PET-MAD and D3 (70 atoms): 138 s on 16 vCPUs (AMD EPYC).", "r²SCAN+rVV10 relaxation of a slab in our DFT code, 5 runs (30 to 70 atoms): 67 to 667 s each on 16 vCPUs (Intel Xeon).", "r²SCAN+rVV10 single point of a slab in our DFT code, 5 runs (30 to 70 atoms): 40 to 187 s each on 16 vCPUs (Intel Xeon)."]}